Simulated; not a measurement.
{"formula": "Mg2B2O5", "space_group": "P-1", "property": "point defect", "of": {"defect": "Si on B's site", "site": ["B", "2i", 0.1995, 0.6817, 0.3569]}, "method": {"name": "HSE06 supercell at one k-point, with the atoms held where r²SCAN left them after a search in PBEsol, and corrected for its size", "program": "VASP 6.6.1, with our DFT code for the band gap and the permittivities, and pydefect 0.10.1 for the correction", "known_error": "Twenty donors' levels were 0.13 eV from measured ones on average, but the eight deeper than 0.1 eV were 0.3 off and the worst 1.2."}, "notes": ["Charges from +1 to −1 were calculated, in a supercell of 108 atoms whose images lie 10.3 Å apart. There, at one mean-value k-point, away from Γ, VASP relaxed eleven defect structures with PBEsol, and then, with r²SCAN, the best at each charge that the defect held. A relaxation stops, often at its first step in the second functional, once it is predicted to gain under 4 meV more in the first or 8 meV in the second, and that gain is counted. One that runs out of steps may have up to 50 meV left. The size correction (after Kumagai and Oba) uses a static permittivity of 6.2 to 7.3 by axis. Of two sites it is on the one that is lowest at a charge of +1, by 0.02 eV in PBEsol. Its other charges were started only there, and on another site its levels may differ.", "Only the nearest neighbours are listed, so longer bonds may be left out.", "The remaining notes are on the crystal's structure and ground state.", "The gap in r²SCAN is typically 20 to 30% too narrow, by our tests."], "caution": "Some of these results are doubtful; see the notes after them.", "structure": {"cell": {"a": 3.111, "b": 6.162, "c": 9.202, "alpha": 104.43, "beta": 90.26, "gamma": 92.08}, "sites": [["Mg", "2i", 0.2313, 0.2098, 0.3543], ["Mg", "2i", 0.2657, 0.6271, 0.8973], ["B", "2i", 0.1644, 0.1205, 0.8308], ["B", "2i", 0.1995, 0.6817, 0.3569], ["O", "2i", 0.0632, 0.8618, 0.3001], ["O", "2i", 0.2357, 0.3042, 0.9466], ["O", "2i", 0.2416, 0.4775, 0.2583], ["O", "2i", 0.2708, 0.7249, 0.5053], ["O", "2i", 0.2771, 0.9069, 0.8197]], "relaxed_in": "r²SCAN", "starting_structure": "a measured one from the Crystallography Open Database"}, "values": {"host_band_gap_eV": 7.17, "stable_charges": [1, -1], "transition_levels": [{"charges": "+1/-1", "above_valence_band_eV": 4.48, "below_conduction_band_eV": 2.7}]}, "ground_state": {"method": "r²SCAN", "program": "our DFT code", "energy_above_hull_meV_per_atom": 0, "magnetic_order": "none"}, "notes_on_the_results": {"notes": ["VASP then ran HSE06 on three of the defect's structures and on the perfect cell, with the atoms held. Those are the states that were stable in r²SCAN or might become so, and the hybrid hasn't tested any other charge. The valence-band top is the perfect cell's highest level, moved by r²SCAN's step from its k-point to the true top, and the gap of 7.2 eV is HSE06's by our DFT code.", "As the Fermi level rises through the gap, the defect's charge goes from +1 to −1. (+1/−1) lies 4.48 eV above the valence-band top and 2.70 eV below the conduction-band bottom. It takes more than one electron at once (negative U), and there the charge 0 lies 0.60 eV higher.", "Counting from the valence-band top, the study from r²SCAN's energies, in the same gap, has (+1/−1) at 4.48 eV.", "At a charge of +1, it has 4 O at 1.55 to 1.70 Å, where B had 3 O at 1.34 to 1.42 Å, and lies 0.4 Å off the site, and one O atom has moved 1.1 Å towards the defect's site. At a charge of −1, it has 3 O at 1.60 to 1.69 Å, where B had 3 O at 1.34 to 1.42 Å, and lies 0.6 Å off the site.", "HSE06 often makes so wide a gap too narrow, by a few tenths of an eV or, in the widest, by over 2 eV, so levels may lie further from one edge or both than is given, and one just inside the true gap may be missed."]}, "run_times": {"this_property": ["Our DFT code, r²SCAN single point (18 atoms, 60 k-points): 12 s on 4 vCPUs (AMD EPYC).", "Our DFT code, HSE06 single point with band energies (18 atoms, 30 k-points, bands at 1 k-point): 47 s on 16 vCPUs (AMD EPYC).", "Our DFT code, r²SCAN single point with band energies (18 atoms, 120 k-points, bands at 4 k-points): 9 s on 16 vCPUs (AMD EPYC).", "Our DFT code, r²SCAN DFPT Γ-point phonons, permittivity and Born charges with their ground state (18 atoms, 60 k-points, further k-points of its own for the field's response): 32 s on 16 vCPUs (AMD EPYC).", "pydefect, finite-size charge corrections, 11 runs: 2 to 4 s each on 4 vCPUs (AMD EPYC), summing to 32 s.", "Its runs, timed or not, include those on the perfect crystal, and the semilocal search for the defect's structures."]}}